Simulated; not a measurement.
{"formula": "Ag2SnTe2Se", "space_group": "Cmc2_1", "property": "point defect", "of": {"defect": "interstitial H"}, "method": {"name": "HSE06 supercell at one k-point, with the atoms held where r²SCAN+rVV10 left them after a search in PBEsol, and corrected for its size", "program": "VASP 6.6.1, with our DFT code for the band gap and the permittivities, and pydefect 0.10.1 for the correction", "known_error": "Hydrogen's levels were 0.09 eV from measured ones on average in eight semiconductors."}, "notes": ["Charges from +1 to −1 were calculated, in a supercell of 48 atoms whose images lie 10.5 Å apart. There, at one mean-value k-point, away from Γ, VASP relaxed twelve defect structures with PBEsol, and then, with r²SCAN+rVV10, the best at each charge that the defect held. A relaxation stops, often at its first step in the second functional, once it is predicted to gain under 4 meV more in the first or 8 meV in the second, and that gain is counted. One that runs out of steps may have up to 50 meV left. The size correction (after Kumagai and Oba) uses a static permittivity of 12.0 to 14.3 by axis, from our DFT code's perturbation theory with r²SCAN. That functional gives this crystal a direct gap of only 0.20 eV, so the permittivity is a rough one, from a coarse k-mesh that avoids the points of high symmetry.", "Only its likeliest places were calculated, so a lower one may have been missed. Only the nearest neighbours are listed, so longer bonds may be left out.", "The remaining notes are on the crystal's structure and ground state.", "The ground state's two gaps alone don't show whether spin–orbit coupling has inverted the bands.", "r²SCAN+rVV10 puts Cu's and Ag's filled d levels too high, so such a compound's gap is typically 0.6 to 1.1 eV too narrow, and can close."], "caution": "Some of these results are doubtful; see the notes after them.", "structure": {"cell": {"a": 13.449, "b": 7.629, "c": 7.246}, "sites": [["Ag", "8b", 0.1559, 0.1683, 0], ["Sn", "4a", 0, 0.3402, 0.494], ["Te", "8b", 0.1681, 0.1746, 0.379], ["Se", "4a", 0, 0.3385, 0.8631]], "relaxed_in": "r²SCAN+rVV10", "starting_structure": "a calculated one from the Alexandria database"}, "values": {"host_band_gap_eV": 0.54, "stable_charges": [1, 0], "further_charges_may_be_stable": true, "transition_levels": [{"charges": "+1/0", "above_valence_band_eV": null, "below_conduction_band_eV": null}]}, "ground_state": {"method": "r²SCAN+rVV10", "program": "our DFT code", "energy_above_hull_meV_per_atom": 58, "magnetic_order": "none"}, "notes_on_the_results": {"notes": ["VASP then ran HSE06 on three of the defect's structures and on the perfect cell, with the atoms held. Those are the states that were stable in r²SCAN or might become so, and the hybrid hasn't tested any other charge. The valence-band top is the perfect cell's highest level, moved by r²SCAN's step from its k-point to the true top, and the gap of 0.5 eV is HSE06's by our DFT code. These values leave out spin–orbit coupling, which narrows the ground state's gap by 0.09 eV.", "As the Fermi level rises through the gap, the defect's charge goes from +1 to 0. (+1/0) isn't settled: at a charge of 0, not every starting structure settled in the search for a distortion that traps its electron. It isn't known whether the defect can turn negative.", "Counting from the valence-band top, the study from r²SCAN+rVV10's energies, in the same gap, has (+1/−1) at 0.52 eV.", "At a charge of +1, it has 1 Te at 1.73 Å and 1 Ag at 2.06 Å.", "At a charge of −1 at least one starting structure didn't settle, or rearranged the whole cell, and is left out.", "These further numbers aren't settled. By HSE06's own states, at +1, 0 and −1, (+1/0) lies 0.09 eV inside the conduction band."]}, "run_times": {"this_property": ["Our DFT code, r²SCAN single point, 2 runs (12 atoms): 32 s (36 k-points) and 43 s (5×5×5 k-mesh) on 4 vCPUs (Intel Xeon).", "Our DFT code, r²SCAN single point with band energies, 2 runs (12 atoms, 72 k-points): 37 s (bands at 11 k-points) and 3.5 min (bands at 76 k-points) on 4 vCPUs.", "Our DFT code, HSE06 single point with band energies, 2 runs (12 atoms, 48 k-points): 4.6 min (bands at 2 k-points) and 5.1 min (bands at 4 k-points) on 16 vCPUs (AMD EPYC).", "Our DFT code, HSE06 single point (12 atoms, 48 k-points): 3.4 min on 16 vCPUs (AMD EPYC).", "Our DFT code, r²SCAN single point with band energies (12 atoms, 64 k-points, bands at 4 k-points): 21 s on 4 vCPUs (AMD EPYC).", "Our DFT code, r²SCAN DFPT permittivity and Born charges with their ground state (12 atoms, 3×3×3 k-mesh): 3.4 min on 16 vCPUs (AMD EPYC).", "Our DFT code, r²SCAN DFPT Γ-point phonons with their ground state (12 atoms, 3×3×3 k-mesh): 40 min on 16 vCPUs (AMD EPYC).", "pydefect, finite-size charge corrections, 14 runs: 2 to 3 s each on 4 vCPUs (AMD EPYC), summing to 33 s.", "Its runs, timed or not, include those on the perfect crystal, and the semilocal search for the defect's structures."]}}